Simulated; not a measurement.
{"formula": "MgAu2Zn", "space_group": "P4/mmm", "property": "plasma frequency and Fermi velocity", "method": {"name": "r²SCAN", "program": "The DFT code and BoltzTraP2 26.3.1", "known_error": "In our tests on 28 metals, its plasma frequencies missed the measured ones by 13% in the median and were mostly too high, most of all in the magnets Fe and FeSn, at 1.7 and 2.6 times the measured."}, "notes": ["BoltzTraP2 interpolated the bands from 720 irreducible k-points. The sums over the Fermi surface are at 300 K, without spin–orbit coupling. The plasma frequency is Drude's, unscreened. All electrons are taken to have one mean free path λ, which isn't calculated. Correlations that make electrons heavier are left out."], "caution": "The crystal's structure or ground state is in some doubt; see the notes after the results.", "structure": {"cell": {"a": 4.418, "c": 3.373}, "sites": [["Mg", "1a", 0, 0, 0], ["Au", "2e", 0, 0.5, 0.5], ["Zn", "1c", 0.5, 0.5, 0]], "relaxed_in": "r²SCAN", "starting_structure": "a calculated one from the Open Quantum Materials Database"}, "values": {"plasma_frequency_eV": 8.82, "rms_fermi_velocity_1e5_m_per_s": 14.1, "resistivity_times_mean_free_path_1e-16_ohm_m2": 9.13, "lowest_plasma_frequency_eV": 8.72, "highest_plasma_frequency_eV": 8.87, "resistivity_times_mean_free_path_along_best_axis_1e-16_ohm_m2": 8.98, "resistivity_times_mean_free_path_along_worst_axis_1e-16_ohm_m2": 9.44}, "ground_state": {"method": "r²SCAN", "program": "dft", "energy_above_hull_meV_per_atom": 17, "magnetic_order": "none"}, "notes_on_the_results": {"notes": ["The plasma frequency is 8.87 eV in the ab plane and 8.72 along c, with a root mean square of 8.82. On their own k-mesh, these sums have 0.25 states per eV and atom at the Fermi level.", "The resistivity times λ is 8.98 × 10⁻¹⁶ Ω m² in the ab plane and 9.44 along c, with a harmonic mean of 9.13.", "The remaining notes are on the crystal's structure and ground state.", "The crystal lies 17 meV per atom above another structure of this formula, one from OQMD in space group P6_3/mmc."]}, "run_times": {"this_property": ["r²SCAN single point with band energies, 5 runs (4 atoms, 686 k-points): from 11 s (bands at 120 k-points) to 37 s (bands at 320 k-points) on 4 vCPUs, summing to 93 s.", "BoltzTraP2, band interpolation and Boltzmann transport, 3 runs (4 atoms): from 10 s (4 bands, 120 irreducible k-points) to 16 s (5 bands, 720 irreducible k-points) on 4 vCPUs (AMD EPYC), summing to 38 s.", "Together these used 8.7 vCPU-minutes."]}}